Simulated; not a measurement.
{"formula": "La3S4", "space_group": "I-43d", "property": "the elastic constants, and the bulk, shear and Young's moduli", "method": {"name": "small strains, starting from the crystal as relaxed in MS2", "program": "VASP 6.6.1", "run_in": "MS2", "as_run": ["VASP strained the relaxed crystal, in MS2."], "in_general": "The cell is strained slightly along each independent direction, its atoms are relaxed, and the elastic constants are read from the stresses, in the ground state's own method and magnetic order. The moduli are Hill's means for a dense polycrystal at 0 K. They say how a perfect crystal gives at first, and nothing of when it yields or breaks. Our DFT code, VASP or ABINIT gives the forces and stresses, and our own scripts fit the constants to them. Outside our DFT code they also relax the atoms, and they correct VASP's stress for its cutoff."}, "notes": ["VASP strained the relaxed crystal, in MS2."], "caution": "Some of these results are doubtful; see the notes after them.", "values": {"bulk_modulus_in_GPa": 82, "shear_modulus_in_GPa": 28, "Young's_modulus_in_GPa": 76}, "structure": {"cell": {"a": 8.698}, "sites": [["La", "12a", 0.375, 0, 0.25], ["S", "16c", 0.0754, 0.0754, 0.0754]], "relaxed_in": "MS2", "starting_structure": "a measured one from the Crystallography Open Database"}, "notes_on_the_results": {"notes": ["Elastic constants in GPa (atoms relaxed under strains of about 2%): C₁₁ = 115, C₁₂ = 66.1, C₄₄ = 30.9.", "A polycrystal, by Hill's mean: bulk modulus 82.5 GPa, shear modulus 28.2 GPa, Young's modulus 75.9 GPa, Poisson's ratio 0.35.", "A strain moves atoms by up to 0.08 Å, so a constant may depend on the strain's size."]}, "run_times": {"this_calculation": ["The learned potential PET-OMat, finite-difference Hessian to precondition DFT's relaxation, 3 runs (14 atoms): 11 to 14 s each on 4 vCPUs (AMD EPYC), summing to 36 s.", "VASP, MS2 relaxation in a fixed cell for the elastic constants, 2 runs (14 atoms, 8×8×8 k-mesh): 22 min (5 steps) and 51 min (10 steps) on 32 vCPUs (AMD EPYC).", "VASP, MS2 relaxation in a fixed cell for the elastic constants (14 atoms, 8×8×8 k-mesh, 2 steps): 4.7 min on 16 vCPUs (AMD EPYC).", "VASP, MS2 single point for the elastic constants (14 atoms, 8×8×8 k-mesh): 14 min on 4 vCPUs (AMD EPYC).", "Together these used 42 vCPU-hours."]}}